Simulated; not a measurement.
{"formula": "CsCuPu2S4", "space_group": "Cmcm", "property": "effective masses", "method": {"name": "r²SCAN without spin–orbit coupling or phonons, as the bare bands' conductivity masses, averaged over each edge's carriers at 300 K", "program": "The DFT code and BoltzTraP2 26.3.1", "known_error": "Our tests don't cover masses that fail their checks, or that are from a gap under 0.1 eV."}, "notes": ["Carrier masses, by BoltzTraP2 on the DFT code's bands in r²SCAN without spin–orbit coupling, whose gap is 0.08 eV. They are averaged over the carriers in all of a band edge's valleys at 300 K, with one relaxation time. Below, k is in the reciprocal axes of the conventional cell. The figures in these notes are only a guide, and aren't given as values.", "In reality an actinide's 5f bands are much changed by spin–orbit coupling and by correlation, which are left out, so the figures for any edge that is made of them are only a rough guide.", "The remaining notes are on the crystal's structure and ground state.", "A partly filled 5f shell has several states in r²SCAN, and a calculation can end in one that is up to 0.1 eV per atom above the lowest, with another gap and another ranking of the magnetic orders.", "r²SCAN puts the filled 5f levels of plutonium too high and the empty ones too low, so the real gap may be much wider than r²SCAN's.", "r²SCAN can choose the wrong magnetic order, or give one to a crystal that really has none."], "caution": "Some of these results are doubtful; see the notes after them.", "structure": {"cell": {"a": 4.063, "b": 14.421, "c": 13.909}, "sites": [["Cs", "4c", 0, 0.1049, 0.25], ["Cu", "4c", 0, 0.8318, 0.25], ["Pu", "8f", 0, 0.3676, 0.0584], ["S", "4a", 0, 0, 0], ["S", "4c", 0, 0.4166, 0.25], ["S", "8f", 0, 0.2536, 0.6081]], "relaxed_in": "r²SCAN", "starting_structure": "a calculated one from the Alexandria database"}, "values": {"electron_mass_mₑ": null, "hole_mass_mₑ": null}, "ground_state": {"method": "r²SCAN", "program": "dft", "energy_above_hull_meV_per_atom": 0, "magnetic_order": "ferromagnetic", "kind_of_order_is_decided_in_this_method": false}, "notes_on_the_results": {"notes": ["Electrons, whose edge lies at the zone-boundary point k = (0, 1, 0): 2.45 mₑ along a, 4.45 along b and 4.95 along c, with a harmonic mean of 3.59. Their density-of-states mass, that of one band with both spins which would hold as many carriers as all their valleys do, is 2.54 mₑ. At the edge's own wavevector, the next band of its spin lies 0.33 eV higher. Among the states within 0.1 eV of the edge, that vertical distance falls to zero. The other spin's edge lies about 0.88 eV higher.", "Holes, whose edge lies at Γ: 0.42 mₑ along b, 0.63 along c and 0.88 along a, with a harmonic mean of 0.59. Their density-of-states mass, that of one band with both spins which would hold as many carriers as all their valleys do, is 0.33 mₑ. At the edge's own wavevector, the next band of its spin lies 0.43 eV lower. Among the states within 0.1 eV of the edge, that vertical distance falls to about 0.27 eV. The other spin's edge lies about 0.94 eV lower.", "With a gap under 0.1 eV the masses are unsure, since a slight error in the levels could close it, or change a light mass greatly.", "The remaining notes are on the crystal's structure and ground state.", "The ground state's moments on plutonium are the spins alone, without the orbital moments that spin–orbit coupling brings. The real moments on plutonium, and their order, may be quite different, or they may vanish.", "The magnetic order is undecided, since the lowest states are too close to rank with confidence.", "The gap depends on the order: in r²SCAN and on the same k-points, another state, with opposed spins and no net moment, has a gap of 0.54 eV."]}, "run_times": {"this_property": ["r²SCAN single point with band energies, 7 runs (16 atoms, 240 k-points, spin-polarised): from 97 s (bands at 1 k-point) to 6.6 min (bands at 320 k-points) on 16 vCPUs, summing to 22 min.", "BoltzTraP2, band interpolation and Boltzmann transport (16 atoms, 12 bands, 526 irreducible k-points): 30 s on 4 vCPUs (AMD EPYC).", "Together these used 6.0 vCPU-hours."]}}